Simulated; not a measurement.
{"formula": "Pd12In3Ga", "space_group": "P4/mmm", "property": "Bader charges", "method": {"name": "r²SCAN, with Bader's analysis of the density", "program": "our DFT code", "known_error": "In our tests on over 100 crystals, our DFT code's and VASP's mean charges of an element differed by 0.01 e in the median, and by about 0.3 e at most, in perchlorates, where our DFT code's match a calculation with all the electrons."}, "notes": ["Sites are numbered by element in the order of the structure's list, and are given only where an element's atoms differ by 0.05 e or more.", "A Bader charge is not an oxidation state: in a salt it's usually smaller, and in an alloy it also counts how the atoms share the space.", "Our own script averages the atoms' charges, and gives any maximum of the density on a bond between two like atoms of a non-metal or metalloid to those atoms.", "Electrons between the atoms, as in an electride, count as an atom's unless the density has a maximum there."], "structure": {"cell": {"a": 3.99, "c": 15.735}, "sites": [["Pd", "1a", 0, 0, 0], ["Pd", "1b", 0, 0, 0.5], ["Pd", "2g", 0, 0, 0.2553], ["Pd", "4i", 0, 0.5, 0.1276], ["Pd", "4i", 0, 0.5, 0.383], ["In", "1c", 0.5, 0.5, 0], ["In", "2h", 0.5, 0.5, 0.2549], ["Ga", "1d", 0.5, 0.5, 0.5]], "relaxed_in": "r²SCAN", "starting_structure": "a calculated one from the Alexandria database"}, "values": {"mean_charges_e": {"Pd": -0.27, "In": 0.85, "Ga": 0.69}, "charges_of_unlike_sites_e": {"Pd1": -0.29, "Pd2": -0.19, "Pd3": -0.29, "Pd4": -0.28, "Pd5": -0.26}, "mean_basin_volumes_Å3": {"Pd": 16.2, "In": 14.6, "Ga": 11.9}}, "ground_state": {"method": "r²SCAN", "program": "our DFT code", "energy_above_hull_meV_per_atom": 39, "magnetic_order": "none"}, "run_times": {"this_property": ["Our DFT code, r²SCAN single point with Bader charges (16 atoms, 864 k-points): 16 s on 16 vCPUs (AMD EPYC)."]}}